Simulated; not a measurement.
{"formula": "La3Mg3PtAu2", "space_group": "P-62m", "property": "orbital make-up of the electronic states", "method": {"name": "r²SCAN, with Löwdin's projections of the states", "program": "our DFT code", "known_error": "In our tests on 61 crystals, our DFT code and VASP agreed within 0.05 eV on a centre and 1 point on a share nine times in ten, but another choice of orbitals often changes a share by 10 to 60% of itself, and typically moves a centre by 0.1 eV, or by 0.3 for an early metal's d and 0.7 for a metal's p."}, "notes": ["Our DFT code projects the states on free atoms' orbitals, made orthogonal by Löwdin's method, and our own script averages over energy, so counts and shares are approximate.", "A shell's centre is the mean energy of the middle 80% of its filled states, over all its element's atoms, and its marks are the means around their 10% and 90% points. Its count includes its share of the bonds, so a formally empty shell has one too.", "Energies are from the Fermi level, and states are counted down to −12 eV, or −17 for La 5d. A shell may have gaps between its marks, so its centre is a mean and needn't be a level. Weight in a distant band can pull a mark far out, and the centre too.", "Densities of states are of both spins, and are converged to about 5%, except beside narrow peaks and in dips. Those at the Fermi level are averaged over about 0.1 eV, so beside a steep edge they take in its tail.", "The rest of the states lies in shells that aren't named, such as most elements' outer s, or in no orbital, as between the atoms. Most metals' empty p shells aren't projected on, so their neighbours' counts and shares take in part of that weight.", "The d shell of La is wide enough to take in part of the neighbours' states, so its weight in the filled states and at the Fermi level can be too high.", "The f shell of La is empty in the free atom, so its count is mixed in from other states, and its weight in the filled states and at the Fermi level depends much on the projection.", "These states are calculated without spin–orbit coupling, which would split Au 5d and Pt 5d."], "structure": {"cell": {"a": 7.813, "c": 4.228}, "sites": [["La", "3f", 0.4093, 0, 0], ["Mg", "3g", 0.7706, 0, 0.5], ["Pt", "1a", 0, 0, 0], ["Au", "2d", "1/3", "2/3", 0.5]], "relaxed_in": "r²SCAN", "starting_structure": "a calculated one from the Open Quantum Materials Database"}, "values": {"filled_shells": {"La 5d": {"electrons_per_atom": 2.5, "centre_eV": -2.08, "lower_mark_eV": -5.2, "upper_mark_eV": -0.2}, "La 4f": {"electrons_per_atom": 0.2, "centre_eV": -1.73, "lower_mark_eV": -5.1, "upper_mark_eV": -0.1}, "Pt 5d": {"electrons_per_atom": 9.3, "centre_eV": -3.32, "lower_mark_eV": -3.8, "upper_mark_eV": -2.5}, "Au 5d": {"electrons_per_atom": 9.5, "centre_eV": -5.14, "lower_mark_eV": -5.4, "upper_mark_eV": -4.8}}, "states_at_the_fermi_level_per_eV_per_atom": 0.82, "mean_states_per_eV_per_atom_in_ranges_from_the_fermi_level": {"−1.5 to 0 eV": 0.52, "−0.3 to 0 eV": 0.81, "0 to 0.3 eV": 0.89, "0 to 1.5 eV": 0.83}, "shares_at_the_fermi_level_percent": {"La 5d": 54, "La 4f": 7, "Pt 5d": 2, "Au 5d": 2, "the rest": 35}, "states_at_the_fermi_level_per_eV_per_atom_of_its_element": {"La 5d": 1.33, "La 4f": 0.17, "Pt 5d": 0.16, "Au 5d": 0.06}}, "ground_state": {"method": "r²SCAN", "program": "our DFT code", "energy_above_hull_meV_per_atom": 15, "magnetic_order": "none"}, "notes_on_the_results": {"notes": ["Within 1.5 eV of the Fermi level the density of states, per eV and atom and averaged over about 0.1 eV, is highest (1.37) at +1.35 eV. Within 1.5 eV of the Fermi level it is lowest (0.31) at −1.10 eV."]}, "run_times": {"this_property": ["Our DFT code, r²SCAN single point with density of states (9 atoms, 324 k-points, 1,600-point k-mesh for the density of states): 25 s on 16 vCPUs (AMD EPYC)."]}}